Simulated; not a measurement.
{"reaction": "LaCl3(SMe2) → LaCl3 + Me2S", "what": "Loss of SMe2 from trichloro(dimethyl sulfide)lanthanum as a neutral molecule, in the gas", "ligands": {"SMe2": "dimethyl sulfide"}, "about": "Each species is calculated as one uncharged molecule in vacuum, in its lowest form found, whatever its form in a real solid, liquid or vapour. Molecules are chosen to fill series, and some have never been made.", "series": ["Loss of SMe2 from MCl3(SMe2) as a neutral molecule, in the gas", "Loss of L from LaCl3L as a neutral molecule, in the gas"], "method": {"program": "The DFT code, in Gaussian basis sets, with all electrons and scalar relativity (X2C).", "structures": "Shapes, conformers and spins were searched with the learned potential OrbMol-v2. The lowest few of each spin were then relaxed in PBE0-D3(BJ), which also gave the harmonic vibrations. That used x2c-TZVPPall on C and H, and the energies' basis on other atoms.", "energies": "Single points on those structures, each with a search for lower electronic states, in x2c-TZVPPall (quadruple zeta from K on) with added diffuse functions, and with no counterpoise correction. Open shells are unrestricted, and so is a singlet where that lowers it. Each species has the spin that is lowest in ωB97M-V, which is the main method. ωB97M(2) is a double hybrid.", "CCSD(T)": "On restricted Hartree–Fock orbitals, in x2c-TZVPPall, plus MP2's change on going to x2c-QZVPPall with added diffuse functions. Hf to Hg instead have cc-pwCVTZ-PP and cc-pwCVQZ-PP, with core potentials. The valence is correlated, with any shells just under it, and the rest is frozen. It isn't extrapolated to a complete basis.", "thermal_terms": "An ideal gas at 1 bar, of rigid rotors with PBE0-D3(BJ)'s unscaled harmonic vibrations. The entropy of modes under about 100 cm⁻¹ is damped by Grimme's formula. Only one conformer counts, so entropies and free energies of floppy molecules are rough. All the methods share these terms, and the spin–orbit shift.", "charges_and_bond_orders": "Intrinsic charges and spin populations come from the DFT code's own form of intrinsic atomic orbitals, and bond orders are Wiberg–Mayer indices in similar orbitals.", "spin_orbit_coupling": "Its shift is that of self-consistent two-component PBE0, in a triple-zeta basis with spin–orbit core potentials on heavy atoms. A light degenerate radical has its first-order lowering instead, and a free F, Cl or Br atom has its hydride's shift plus that lowering (an atom's from the DFT code's built-in PBE atom)."}, "check_against_measurements": "This reaction counts as unchecked, as the check had too few cases like it. On 25 measured binding enthalpies of neutral ligands (mostly CO on transition metals, and amines and ethers on group 13), ωB97M-V is off by a mean of 13 kJ/mol (12%), and misses the marks that were set beforehand.", "check_of_the_search": "Of 139 random reactions that were searched again, with 2.5 times the effort and other random starts, 0 of 263 species and 2 of 32 saddles came out over 4 kJ/mol lower. The largest fall in a barrier was 41 kJ/mol (13%). The reaction enthalpies moved by a mean of 0.1 kJ/mol (0.04%). That leaves out 1 whose repeat hadn't ended.", "products_less_reactants": {"enthalpy_at_298_K_kJ_per_mol": {"ωB97M-V": 100.6, "PBE0-D3(BJ)": 103.4, "r²SCAN-D4": 98.6, "ωB97M(2)": 104.0, "CCSD(T)": 104.1}, "agreement": "The 5 values agree on its sign. They span 6 kJ/mol, or 5% of ωB97M-V's.", "its_parts_kJ_per_mol": {"ωB97M-V electronic energy": 106.8, "spin–orbit shift": 0.0, "PBE0-D3(BJ) zero-point energy": -4.4, "heating to 298 K": -1.9}, "PBE0-D3(BJ)_entropy_at_298_K_J_per_mol_K": 154, "ωB97M-V_Gibbs_energy_at_1_bar_kJ_per_mol": {"298 K": 55, "500 K": 21, "700 K": -13}, "D3(BJ)_dispersion's_part_of_PBE0's_value_kJ_per_mol": 19.2}, "the_broken_bond_in_PBE0-D3(BJ)": {"ligand": "SMe2", "distances_Å": {"La–S": 2.961}, "bond_order": 0.47, "relaxed_force_constant_N_per_m": 55, "ligand's_intrinsic_charge_e": 0.26, "ligand's_Bader_charge_e": 0.11, "electronic_energy_to_part_the_unrelaxed_fragments_kJ_per_mol": 114, "their_relaxation_afterwards_kJ_per_mol": {"the rest": -2, "the ligand": -2}}, "ceilings_on_the_rate": {"method": "A rough ceiling, as no path was searched: the equilibrium constant, times the rate at which the two products would rejoin if every collision of hard spheres 5 Å across did so, and at most kT/h. A barrier to rejoining, a change of spin or the need to line up makes the real rate lower, perhaps by powers of ten. It's the forward rate alone, in the high-pressure limit, so a small molecule at a reactor's pressure can be far slower, and a surface far faster. The rates aren't checked against measurements, and an error of 10 kJ/mol changes one 8-fold at 300 °C. The methods share their entropies, whose error can be tenfold too, and isn't in the spread.", "200 °C": {"log10_of_the_rate_per_s": {"ωB97M-V": 7.0, "PBE0-D3(BJ)": 6.7, "r²SCAN-D4": 7.2, "ωB97M(2)": 6.6, "CCSD(T)": 6.6}, "spread_across_methods_in_powers_of_ten": 0.6, "in_ωB97M-V": {"set_by": "the products' parting", "ΔH_kJ_per_mol": 98, "log10_of_the_prefactor_of_exp(−ΔH/RT)_per_s": 17.8}}, "300 °C": {"log10_of_the_rate_per_s": {"ωB97M-V": 8.9, "PBE0-D3(BJ)": 8.7, "r²SCAN-D4": 9.1, "ωB97M(2)": 8.6, "CCSD(T)": 8.6}, "spread_across_methods_in_powers_of_ten": 0.5, "in_ωB97M-V": {"set_by": "the products' parting", "ΔH_kJ_per_mol": 96, "log10_of_the_prefactor_of_exp(−ΔH/RT)_per_s": 17.7}}, "400 °C": {"log10_of_the_rate_per_s": {"ωB97M-V": 10.3, "PBE0-D3(BJ)": 10.1, "r²SCAN-D4": 10.5, "ωB97M(2)": 10.1, "CCSD(T)": 10.0}, "spread_across_methods_in_powers_of_ten": 0.4, "in_ωB97M-V": {"set_by": "the products' parting", "ΔH_kJ_per_mol": 95, "log10_of_the_prefactor_of_exp(−ΔH/RT)_per_s": 17.7}}}, "species": [{"species": "LaCl3(SMe2)", "name": "trichloro(dimethyl sulfide)lanthanum", "formula": "C2H6Cl3LaS", "spin": "singlet", "starts_relaxed": {"by the learned potential": 32, "by DFT, until clearly higher": 3}, "in_PBE0-D3(BJ)": {"bonds_to_the_centre": [{"ligand": "Cl", "count": 2, "distances_Å": {"La–Cl": 2.601}, "bond_order": 0.94, "relaxed_force_constant_N_per_m": 146, "ligand's_intrinsic_charge_e": -0.44}, {"ligand": "Cl", "count": 1, "distances_Å": {"La–Cl": 2.612}, "bond_order": 0.91, "relaxed_force_constant_N_per_m": 139, "ligand's_intrinsic_charge_e": -0.45}, {"ligand": "SMe2", "count": 1, "distances_Å": {"La–S": 2.961}, "bond_order": 0.47, "relaxed_force_constant_N_per_m": 55, "ligand's_intrinsic_charge_e": 0.26}], "angles_degrees": {"Cl–La–Cl": [118, 124], "Cl–La–S": [88, 89]}, "centre's_charge_e": {"intrinsic": 1.06, "Bader": 2.06}, "dipole_moment_D": 3.04, "highest_filled_level_eV": -8.18, "orbital_gap_eV": 6.83, "zero_point_energy_kJ_per_mol": 209.8, "entropy_at_298_K_J_per_mol_K": 486, "strongest_harmonic_infrared_bands_[cm⁻¹,km/mol]": [[219, 20], [309, 245], [1003, 15], [1467, 24], [3060, 17]], "atoms_Å": "La 0.000 0.000 0.000; Cl 1.254 -2.276 0.118; Cl 1.309 2.146 0.711; Cl -2.389 0.309 -0.980; C 0.659 2.101 -3.037; S 1.100 0.384 -2.722; C 2.858 0.528 -2.365; H 0.949 2.729 -2.195; H 1.143 2.437 -3.953; H -0.422 2.130 -3.164; H 3.387 0.832 -3.268; H 3.027 1.243 -1.561; H 3.199 -0.460 -2.059"}}, {"species": "LaCl3", "name": "lanthanum trichloride", "formula": "Cl3La", "spin": "singlet", "starts_relaxed": {"by the learned potential": 16, "by DFT, until clearly higher": 3}, "in_PBE0-D3(BJ)": {"bonds_to_the_centre": [{"ligand": "Cl", "count": 3, "distances_Å": {"La–Cl": 2.573}, "bond_order": 1.01, "relaxed_force_constant_N_per_m": 160, "ligand's_intrinsic_charge_e": -0.4}], "angles_degrees": {"Cl–La–Cl": [119]}, "centre's_charge_e": {"intrinsic": 1.2, "Bader": 2.11}, "dipole_moment_D": 1.69, "highest_filled_level_eV": -8.9, "orbital_gap_eV": 6.33, "zero_point_energy_kJ_per_mol": 6.7, "entropy_at_298_K_J_per_mol_K": 358, "strongest_harmonic_infrared_bands_[cm⁻¹,km/mol]": [[311, 1], [326, 297]], "atoms_Å": "La 0.000 0.000 0.000; Cl 1.425 -1.490 -1.539; Cl 0.240 2.557 -0.159; Cl -1.061 -1.029 2.106"}}, {"species": "Me2S", "name": "dimethyl sulfide", "formula": "C2H6S", "smiles": "CSC", "spin": "singlet"}], "run_times": ["search over shapes, conformers and spins, with the learned potential OrbMol-v2, 3 runs (4 to 13 atoms): 14 to 66 s each on 4 vCPUs (AMD EPYC).", "PBE0-D3(BJ) relaxations and vibrations, in the DFT code (13 atoms): 512 s on 8 vCPUs (AMD EPYC).", "single points in four functionals, with PBE0's charges and bond orders, in the DFT code (13 atoms): 133 s on 8 vCPUs (AMD EPYC).", "PBE0-D3(BJ) relaxations and vibrations, in the DFT code, 2 runs (4 to 9 atoms): 12 to 248 s each on 4 vCPUs (AMD EPYC).", "single points in four functionals, with PBE0's charges and bond orders, in the DFT code, 2 runs (4 to 9 atoms): 29 to 87 s each on 4 vCPUs (AMD EPYC, Intel Xeon).", "PBE0 single points without and with spin–orbit coupling, in the DFT code (13 atoms): 15 s on 8 vCPUs (AMD EPYC).", "CCSD(T) in a triple-zeta basis, and MP2 in a quadruple-zeta one, in the DFT code (13 atoms): 458 s on 16 vCPUs (AMD EPYC).", "PBE0 single points without and with spin–orbit coupling, in the DFT code, 2 runs (4 to 9 atoms): 4 to 11 s each on 4 vCPUs (AMD EPYC).", "CCSD(T) in a triple-zeta basis, and MP2 in a quadruple-zeta one, in the DFT code, 2 runs (4 to 9 atoms): 10 to 38 s each on 8 vCPUs (AMD EPYC).", "PBE0-D3(BJ) single points of the two unrelaxed fragments, in the DFT code (4 atoms): 17 s on 4 vCPUs (AMD EPYC)."]}